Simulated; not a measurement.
{"series": "Ions by the loss of F from MF(NH2)3, in the gas", "what_changes": "the central atom, M", "about": "These values are gathered from the members' own records, and the series may have further members that aren't given here. A pair of members is compared in the methods that have both. The methods disagree on it if two put it in opposite orders, each by more than any stated margin, and it's otherwise too close to tell if one is within that margin. Signs are counted likewise. A percentage is null where the mean size is within the margin. Agreement between methods doesn't show that they're right.", "quantities": [{"quantity": "the threshold at 0 K of dissociative attachment, with the electron on what is lost, in eV", "methods_and_checks": ["A threshold is the least energy that an electron has to bring for the parts at rest, with no barrier or resonance calculated, and a negative one means that the step gives out energy. Single points in PySCF, in a triple-zeta basis with diffuse functions (quadruple zeta for CCSD(T)), on ωB97X-D3(BJ) structures, with a shared spin–orbit shift and, unless the value is vertical, zero-point energy. A member may never have been made. Each ion has the lowest form that any start reached. Other isomers weren't searched for, and may lie lower. Thresholds of attachment aren't checked against measurements."], "members": [{"member": "e⁻ + SiF(NH2)3 → Si(NH2)3 + F⁻", "ωB97M-V": 3.75, "PBE0-D3(BJ)": 3.55, "r²SCAN-D4": 3.58, "B2GP-PLYP-D3(BJ)": 3.64, "CCSD(T)": 3.75}, {"member": "e⁻ + GeF(NH2)3 → Ge(NH2)3 + F⁻", "ωB97M-V": 2.27, "PBE0-D3(BJ)": 2.21, "r²SCAN-D4": 2.17, "B2GP-PLYP-D3(BJ)": 2.26, "CCSD(T)": 2.37}, {"member": "e⁻ + SnF(NH2)3 → Sn(NH2)3 + F⁻", "ωB97M-V": 1.7, "PBE0-D3(BJ)": 1.61, "r²SCAN-D4": 1.57, "B2GP-PLYP-D3(BJ)": 1.62, "CCSD(T)": 1.77}], "agreement": {"margin": 0.05, "all methods": {"on_each_member's_sign": {"agree": 3, "disagree": 0}, "on_each_pair's_order": {"agree": 3, "disagree": 0}}, "PBE0-D3(BJ) against ωB97M-V": {"on_each_member's_sign": {"agree": 3, "disagree": 0}, "on_each_pair's_order": {"agree": 3, "disagree": 0}, "mean_difference": -0.117, "mean_absolute_difference_as_percent_of_the_mean_size": 4.5, "mean_absolute_difference_in_changes_between_members_as_percent_of_their_mean_size": 6.8}, "r²SCAN-D4 against ωB97M-V": {"on_each_member's_sign": {"agree": 3, "disagree": 0}, "on_each_pair's_order": {"agree": 3, "disagree": 0}, "mean_difference": -0.133, "mean_absolute_difference_as_percent_of_the_mean_size": 5.2, "mean_absolute_difference_in_changes_between_members_as_percent_of_their_mean_size": 3.4}, "B2GP-PLYP-D3(BJ) against ωB97M-V": {"on_each_member's_sign": {"agree": 3, "disagree": 0}, "on_each_pair's_order": {"agree": 3, "disagree": 0}, "mean_difference": -0.0667, "mean_absolute_difference_as_percent_of_the_mean_size": 2.6, "mean_absolute_difference_in_changes_between_members_as_percent_of_their_mean_size": 4.9}, "CCSD(T) against ωB97M-V": {"on_each_member's_sign": {"agree": 3, "disagree": 0}, "on_each_pair's_order": {"agree": 3, "disagree": 0}, "mean_difference": 0.0567, "mean_absolute_difference_as_percent_of_the_mean_size": 2.2, "mean_absolute_difference_in_changes_between_members_as_percent_of_their_mean_size": 4.9}}}, {"quantity": "the threshold at 0 K of dissociative ionisation, in eV", "methods_and_checks": ["A threshold is the least energy that an electron has to bring for the parts at rest, with no barrier or resonance calculated, and a negative one means that the step gives out energy. Single points in PySCF, in a triple-zeta basis with diffuse functions (quadruple zeta for CCSD(T)), on ωB97X-D3(BJ) structures, with a shared spin–orbit shift and, unless the value is vertical, zero-point energy. A member may never have been made. Each ion has the lowest form that any start reached. Other isomers weren't searched for, and may lie lower. The check that follows covers only the members that are marked as within it. On 16 measured thresholds of dissociative ionisation (of halomethanes, three hydrides and three carbonyls), ωB97M-V is off by a mean of 0.25 eV (2.1%), which passes the limit of 3% that was set beforehand, as do its trends."], "members": [{"member": "e⁻ + SiF(NH2)3 → Si(NH2)3⁺ + F + 2 e⁻", "ωB97M-V": 12.31, "PBE0-D3(BJ)": 12.19, "r²SCAN-D4": 12.33, "B2GP-PLYP-D3(BJ)": 12.29, "CCSD(T)": 12.44}, {"member": "e⁻ + GeF(NH2)3 → Ge(NH2)3⁺ + F + 2 e⁻", "ωB97M-V": 11.63, "PBE0-D3(BJ)": 11.5, "r²SCAN-D4": 11.66, "B2GP-PLYP-D3(BJ)": 11.62, "CCSD(T)": 11.73}, {"member": "e⁻ + SnF(NH2)3 → Sn(NH2)3⁺ + F + 2 e⁻", "note": "Sn(NH2)3⁺ keeps 2 imaginary modes, of up to 77i cm⁻¹, which pushing the atoms that way didn't remove.", "ωB97M-V": 11.59, "PBE0-D3(BJ)": 11.45, "r²SCAN-D4": 11.65, "B2GP-PLYP-D3(BJ)": 11.55, "CCSD(T)": 11.7}], "agreement": {"margin": 0.05, "all methods": {"on_each_member's_sign": {"agree": 3, "disagree": 0}, "on_each_pair's_order": {"agree": 2, "disagree": 0, "too_close_to_tell": 1}}, "PBE0-D3(BJ) against ωB97M-V": {"on_each_member's_sign": {"agree": 3, "disagree": 0}, "on_each_pair's_order": {"agree": 2, "disagree": 0, "too_close_to_tell": 1}, "mean_difference": -0.13, "mean_absolute_difference_as_percent_of_the_mean_size": 1.1, "mean_absolute_difference_in_changes_between_members_as_percent_of_their_mean_size": 2.8}, "r²SCAN-D4 against ωB97M-V": {"on_each_member's_sign": {"agree": 3, "disagree": 0}, "on_each_pair's_order": {"agree": 2, "disagree": 0, "too_close_to_tell": 1}, "mean_difference": 0.0367, "mean_absolute_difference_as_percent_of_the_mean_size": 0.3, "mean_absolute_difference_in_changes_between_members_as_percent_of_their_mean_size": 5.6}, "B2GP-PLYP-D3(BJ) against ωB97M-V": {"on_each_member's_sign": {"agree": 3, "disagree": 0}, "on_each_pair's_order": {"agree": 2, "disagree": 0, "too_close_to_tell": 1}, "mean_difference": -0.0233, "mean_absolute_difference_as_percent_of_the_mean_size": 0.2, "mean_absolute_difference_in_changes_between_members_as_percent_of_their_mean_size": 4.2}, "CCSD(T) against ωB97M-V": {"on_each_member's_sign": {"agree": 3, "disagree": 0}, "on_each_pair's_order": {"agree": 2, "disagree": 0, "too_close_to_tell": 1}, "mean_difference": 0.113, "mean_absolute_difference_as_percent_of_the_mean_size": 1.0, "mean_absolute_difference_in_changes_between_members_as_percent_of_their_mean_size": 4.2}}}, {"quantity": "the threshold at 0 K of dissociative attachment, with the electron on what remains, in eV", "methods_and_checks": ["A threshold is the least energy that an electron has to bring for the parts at rest, with no barrier or resonance calculated, and a negative one means that the step gives out energy. Single points in PySCF, in a triple-zeta basis with diffuse functions (quadruple zeta for CCSD(T)), on ωB97X-D3(BJ) structures, with a shared spin–orbit shift and, unless the value is vertical, zero-point energy. A member may never have been made. Each ion has the lowest form that any start reached. Other isomers weren't searched for, and may lie lower. Thresholds of attachment aren't checked against measurements."], "members": [{"member": "e⁻ + SiF(NH2)3 → Si(NH2)3⁻ + F", "ωB97M-V": 6.28, "PBE0-D3(BJ)": 6.17, "r²SCAN-D4": 6.31, "B2GP-PLYP-D3(BJ)": 6.33, "CCSD(T)": 6.29}, {"member": "e⁻ + GeF(NH2)3 → Ge(NH2)3⁻ + F", "ωB97M-V": 4.07, "PBE0-D3(BJ)": 4.05, "r²SCAN-D4": 4.1, "B2GP-PLYP-D3(BJ)": 4.14, "CCSD(T)": 4.15}, {"member": "e⁻ + SnF(NH2)3 → Sn(NH2)3⁻ + F", "ωB97M-V": 3.03, "PBE0-D3(BJ)": 2.97, "r²SCAN-D4": 3.02, "B2GP-PLYP-D3(BJ)": 2.97, "CCSD(T)": 3.03}], "agreement": {"margin": 0.05, "all methods": {"on_each_member's_sign": {"agree": 3, "disagree": 0}, "on_each_pair's_order": {"agree": 3, "disagree": 0}}, "PBE0-D3(BJ) against ωB97M-V": {"on_each_member's_sign": {"agree": 3, "disagree": 0}, "on_each_pair's_order": {"agree": 3, "disagree": 0}, "mean_difference": -0.0633, "mean_absolute_difference_as_percent_of_the_mean_size": 1.4, "mean_absolute_difference_in_changes_between_members_as_percent_of_their_mean_size": 2.8}, "r²SCAN-D4 against ωB97M-V": {"on_each_member's_sign": {"agree": 3, "disagree": 0}, "on_each_pair's_order": {"agree": 3, "disagree": 0}, "mean_difference": 0.0167, "mean_absolute_difference_as_percent_of_the_mean_size": 0.5, "mean_absolute_difference_in_changes_between_members_as_percent_of_their_mean_size": 1.2}, "B2GP-PLYP-D3(BJ) against ωB97M-V": {"on_each_member's_sign": {"agree": 3, "disagree": 0}, "on_each_pair's_order": {"agree": 3, "disagree": 0}, "mean_difference": 0.02, "mean_absolute_difference_as_percent_of_the_mean_size": 1.3, "mean_absolute_difference_in_changes_between_members_as_percent_of_their_mean_size": 4.0}, "CCSD(T) against ωB97M-V": {"on_each_member's_sign": {"agree": 3, "disagree": 0}, "on_each_pair's_order": {"agree": 3, "disagree": 0}, "mean_difference": 0.03, "mean_absolute_difference_as_percent_of_the_mean_size": 0.7, "mean_absolute_difference_in_changes_between_members_as_percent_of_their_mean_size": 2.5}}}]}